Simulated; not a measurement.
{"formula": "Y2Ni3Cu4", "space_group": "Fmmm", "property": "electric field gradients and quadrupole couplings", "method": {"name": "r²SCAN", "program": "our DFT code", "known_error": "In our tests on 74 crystals, 83 quadrupole couplings of various elements lay typically 10% from the measured ones, and within 25% four times in five, though small ones can be far off."}, "notes": ["The gradients are for atoms at rest. Vzz is the tensor's principal value of largest size. A coupling is the size of eQVzz/h, for the isotope's tabulated quadrupole moment Q (Stone, IAEA, INDC(NDS)-0833, 2021). A site's number counts its element's sites in the structure's order."], "caution": "Some of these results are doubtful; see the notes after them.", "values": {"sites": {"Y": {"Vzz_1e21_V_per_m2": 4.63, "asymmetry": 0.2}, "Ni1": {"Vzz_1e21_V_per_m2": -4.99, "asymmetry": 0.64, "isotope": "61Ni", "quadrupole_coupling_size_MHz": 19.5, "highest_NQR_line_MHz": 10.4}, "Ni2": {"Vzz_1e21_V_per_m2": 4.63, "asymmetry": 0.63, "isotope": "61Ni", "quadrupole_coupling_size_MHz": 18.1, "highest_NQR_line_MHz": 9.66}, "Cu": {"Vzz_1e21_V_per_m2": -2.99, "asymmetry": 0.04, "Vzz_axis": "at 13° to its shortest bond (to Cu)", "isotope": "63Cu", "quadrupole_coupling_size_MHz": 15.9, "highest_NQR_line_MHz": 7.94}}}, "structure": {"cell": {"a": 4.838, "b": 8.613, "c": 12.482}, "sites": [["Y", "8i", 0, 0, 0.3688], ["Ni", "4a", 0, 0, 0], ["Ni", "8e", 0.25, 0.25, 0], ["Cu", "16m", 0, 0.1711, 0.1672]], "relaxed_in": "r²SCAN", "starting_structure": "a calculated one from the Alexandria database"}, "ground_state": {"method": "r²SCAN", "program": "our DFT code", "energy_above_hull_meV_per_atom": 9, "magnetic_order": "none"}, "notes_on_the_results": {"notes": ["Among the atoms of Cu, Vzz lies along 2 different directions.", "By Löwdin's projections, Cu's d orbitals hold 9.73 electrons, and dxy + dx²−y² − (dxz + dyz)/2 − dz² is +0.01, with z along the axis of Vzz. These counts move charge from anions to cations, so they compare only between sites with like neighbours, and to about 0.03 electron. A positive imbalance makes Vzz more positive, but uneven p orbitals, which aren't counted, often outweigh it.", "The gradient at Ni1 and Ni2 is less sure than the known error says. In our repeats of gradients over 0.3 × 10²¹ V/m² that passed our other checks, our DFT code's and VASP's sizes differed by over a quarter at 17 of 48 sites of Ni and 12 of 44 of Ir, against 4% of all others.", "At Y, Ni1 and Ni2, a coarser mesh of k-points may change the gradient by up to a quarter, or by 0.04 × 10²¹ V/m² where it is small."]}, "run_times": {"this_property": ["Our DFT code, r²SCAN single point with electric field gradients, 2 runs (9 atoms): 20 s (1,500 k-points) and 36 s (3,840 k-points) on 16 vCPUs (AMD EPYC).", "Our DFT code, r²SCAN single point (9 atoms, 640 k-points): 46 s on 4 vCPUs (AMD EPYC).", "Together these used 18 vCPU-minutes."]}}